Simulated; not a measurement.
{"series": "H in the O vacancy → the vacancy + H on a nearby anion, in a cell of charge +1, at the vacancy that O207 leaves in a stack of Al₂O₃ on Al₀.₂₅Ga₀.₇₅N(0001), and in stacks of the same bonding, by the channel's share of Al", "what_changes": "the channel's share of Al", "about": "These values are gathered from the members' own records, and the series may have further members that aren't given here. A pair of members is compared in the methods that have both. The methods disagree on it if two put it in opposite orders, each by more than any stated margin, and it's otherwise too close to tell if one is within that margin. Signs are counted likewise. A percentage is null where the mean size is within the margin. Agreement between methods doesn't show that they're right.", "quantities": [{"quantity": "the barrier from the start, in eV", "methods_and_checks": [{"for": ["0%: a vacancy of O, with GaN"], "about": "Plane-wave PAW DFT, with waves that fade out about a cutoff of 510 eV and end at 561, the one k-point (¼, ¼, ¼) and 0.01 eV of Gaussian smearing. A learned potential proposed each route, and r²SCAN and HSE06 each relaxed its ends and its elastic band, unless a member's note says otherwise. The other hybrids are single points on HSE06's path, and the other functionals on r²SCAN's. Each member has its own lowest route, so the partner atoms can differ, as well as what the series changes. A route has a start and an end. Each is this route's own local minimum, with the reactants or the products side by side, and their lowest form can lie well under it. Against 10 measured activation energies of H₂'s reaction with dangling bonds and of the H's loss, with zero-point terms, HSE06 was 0.35 eV off on average (16% of their size). That missed our marks, but beat predicting no change between like cases. The others' mean misses were: HISS 0.36 eV (17%), r²SCAN 0.39 eV (18%). At the Si and Ge of a channel, its barriers counted from H₂ in the gas were on average 0.33 eV too low (21%), and its energies to free an H atom 0.48 eV too high (18%). Some of the measured barriers count from H₂ dissolved in the oxide, which could move that first error by 0.1 eV (6%) either way. Those are all in Si, SiGe, SiC or SiO₂, and no other material's, passivant's or step's energy was checked. On Al₂O₃ on GaN(0001): The disorder of so small a cell leaves a built-in field of about 0.9 V/nm in the film, in HSE06, which shifts its levels with depth. The Al₂O₃ has partly ordered, following the crystal, with its O in five planes, so it is no true glass, though its band edges are taken as the glass's."}, {"for": ["25%: a vacancy of O, with Al₀.₂₅Ga₀.₇₅N"], "about": "Plane-wave PAW DFT, with waves that fade out about a cutoff of 510 eV and end at 561, the one k-point (¼, ¼, ¼) and 0.01 eV of Gaussian smearing. A learned potential proposed each route, and r²SCAN and HSE06 each relaxed its ends and its elastic band, unless a member's note says otherwise. The other hybrids are single points on HSE06's path, and the other functionals on r²SCAN's. Each member has its own lowest route, so the partner atoms can differ, as well as what the series changes. A route has a start and an end. Each is this route's own local minimum, with the reactants or the products side by side, and their lowest form can lie well under it. Against 10 measured activation energies of H₂'s reaction with dangling bonds and of the H's loss, with zero-point terms, HSE06 was 0.35 eV off on average (16% of their size). That missed our marks, but beat predicting no change between like cases. The others' mean misses were: HISS 0.36 eV (17%), r²SCAN 0.39 eV (18%). At the Si and Ge of a channel, its barriers counted from H₂ in the gas were on average 0.33 eV too low (21%), and its energies to free an H atom 0.48 eV too high (18%). Some of the measured barriers count from H₂ dissolved in the oxide, which could move that first error by 0.1 eV (6%) either way. Those are all in Si, SiGe, SiC or SiO₂, and no other material's, passivant's or step's energy was checked. On Al₂O₃ on Al₀.₂₅Ga₀.₇₅N(0001): The disorder of so small a cell leaves a built-in field of about 0.6 V/nm in the film, in HSE06, which shifts its levels with depth. The Al₂O₃ has partly ordered, following the crystal, with its O in five planes, so it is no true glass, though its band edges are taken as the glass's."}], "members": [{"member": "0%: a vacancy of O, with GaN", "HSE06": 2.03, "HISS": 2.32, "r²SCAN": 2.05}, {"member": "25%: a vacancy of O, with Al₀.₂₅Ga₀.₇₅N", "HSE06": 2.39, "HISS": 2.71, "r²SCAN": 2.44}], "agreement": {"margin": 0.05, "all methods": {"on_each_member's_sign": {"agree": 2, "disagree": 0}, "on_each_pair's_order": {"agree": 1, "disagree": 0}}, "HISS against HSE06": {"on_each_member's_sign": {"agree": 2, "disagree": 0}, "on_each_pair's_order": {"agree": 1, "disagree": 0}, "mean_difference": 0.305, "mean_absolute_difference_as_percent_of_the_mean_size": 13.8, "mean_absolute_difference_in_changes_between_members_as_percent_of_their_mean_size": 8.3}, "r²SCAN against HSE06": {"on_each_member's_sign": {"agree": 2, "disagree": 0}, "on_each_pair's_order": {"agree": 1, "disagree": 0}, "mean_difference": 0.035, "mean_absolute_difference_as_percent_of_the_mean_size": 1.6, "mean_absolute_difference_in_changes_between_members_as_percent_of_their_mean_size": 8.3}}}, {"quantity": "the reverse barrier, in eV", "methods_and_checks": [{"for": ["0%: a vacancy of O, with GaN"], "about": "Plane-wave PAW DFT, with waves that fade out about a cutoff of 510 eV and end at 561, the one k-point (¼, ¼, ¼) and 0.01 eV of Gaussian smearing. A learned potential proposed each route, and r²SCAN and HSE06 each relaxed its ends and its elastic band, unless a member's note says otherwise. The other hybrids are single points on HSE06's path, and the other functionals on r²SCAN's. Each member has its own lowest route, so the partner atoms can differ, as well as what the series changes. A route has a start and an end. Each is this route's own local minimum, with the reactants or the products side by side, and their lowest form can lie well under it. Against 10 measured activation energies of H₂'s reaction with dangling bonds and of the H's loss, with zero-point terms, HSE06 was 0.35 eV off on average (16% of their size). That missed our marks, but beat predicting no change between like cases. The others' mean misses were: HISS 0.36 eV (17%), r²SCAN 0.39 eV (18%). At the Si and Ge of a channel, its barriers counted from H₂ in the gas were on average 0.33 eV too low (21%), and its energies to free an H atom 0.48 eV too high (18%). Some of the measured barriers count from H₂ dissolved in the oxide, which could move that first error by 0.1 eV (6%) either way. Those are all in Si, SiGe, SiC or SiO₂, and no other material's, passivant's or step's energy was checked. On Al₂O₃ on GaN(0001): The disorder of so small a cell leaves a built-in field of about 0.9 V/nm in the film, in HSE06, which shifts its levels with depth. The Al₂O₃ has partly ordered, following the crystal, with its O in five planes, so it is no true glass, though its band edges are taken as the glass's."}, {"for": ["25%: a vacancy of O, with Al₀.₂₅Ga₀.₇₅N"], "about": "Plane-wave PAW DFT, with waves that fade out about a cutoff of 510 eV and end at 561, the one k-point (¼, ¼, ¼) and 0.01 eV of Gaussian smearing. A learned potential proposed each route, and r²SCAN and HSE06 each relaxed its ends and its elastic band, unless a member's note says otherwise. The other hybrids are single points on HSE06's path, and the other functionals on r²SCAN's. Each member has its own lowest route, so the partner atoms can differ, as well as what the series changes. A route has a start and an end. Each is this route's own local minimum, with the reactants or the products side by side, and their lowest form can lie well under it. Against 10 measured activation energies of H₂'s reaction with dangling bonds and of the H's loss, with zero-point terms, HSE06 was 0.35 eV off on average (16% of their size). That missed our marks, but beat predicting no change between like cases. The others' mean misses were: HISS 0.36 eV (17%), r²SCAN 0.39 eV (18%). At the Si and Ge of a channel, its barriers counted from H₂ in the gas were on average 0.33 eV too low (21%), and its energies to free an H atom 0.48 eV too high (18%). Some of the measured barriers count from H₂ dissolved in the oxide, which could move that first error by 0.1 eV (6%) either way. Those are all in Si, SiGe, SiC or SiO₂, and no other material's, passivant's or step's energy was checked. On Al₂O₃ on Al₀.₂₅Ga₀.₇₅N(0001): The disorder of so small a cell leaves a built-in field of about 0.6 V/nm in the film, in HSE06, which shifts its levels with depth. The Al₂O₃ has partly ordered, following the crystal, with its O in five planes, so it is no true glass, though its band edges are taken as the glass's."}], "members": [{"member": "0%: a vacancy of O, with GaN", "HSE06": 1.28, "HISS": 1.41, "r²SCAN": 1.12}, {"member": "25%: a vacancy of O, with Al₀.₂₅Ga₀.₇₅N", "HSE06": 0.74, "HISS": 0.8, "r²SCAN": 0.61}], "agreement": {"margin": 0.05, "all methods": {"on_each_member's_sign": {"agree": 2, "disagree": 0}, "on_each_pair's_order": {"agree": 1, "disagree": 0}}, "HISS against HSE06": {"on_each_member's_sign": {"agree": 2, "disagree": 0}, "on_each_pair's_order": {"agree": 1, "disagree": 0}, "mean_difference": 0.095, "mean_absolute_difference_as_percent_of_the_mean_size": 9.4, "mean_absolute_difference_in_changes_between_members_as_percent_of_their_mean_size": 13.0}, "r²SCAN against HSE06": {"on_each_member's_sign": {"agree": 2, "disagree": 0}, "on_each_pair's_order": {"agree": 1, "disagree": 0}, "mean_difference": -0.145, "mean_absolute_difference_as_percent_of_the_mean_size": 14.4, "mean_absolute_difference_in_changes_between_members_as_percent_of_their_mean_size": 5.6}}}, {"quantity": "the reaction energy, in eV", "methods_and_checks": [{"for": ["0%: a vacancy of O, with GaN"], "about": "Plane-wave PAW DFT, with waves that fade out about a cutoff of 510 eV and end at 561, the one k-point (¼, ¼, ¼) and 0.01 eV of Gaussian smearing. A learned potential proposed each route, and r²SCAN and HSE06 each relaxed its ends and its elastic band, unless a member's note says otherwise. The other hybrids are single points on HSE06's path, and the other functionals on r²SCAN's. Each member has its own lowest route, so the partner atoms can differ, as well as what the series changes. A route has a start and an end. Each is this route's own local minimum, with the reactants or the products side by side, and their lowest form can lie well under it. Against 10 measured activation energies of H₂'s reaction with dangling bonds and of the H's loss, with zero-point terms, HSE06 was 0.35 eV off on average (16% of their size). That missed our marks, but beat predicting no change between like cases. The others' mean misses were: HISS 0.36 eV (17%), r²SCAN 0.39 eV (18%). At the Si and Ge of a channel, its barriers counted from H₂ in the gas were on average 0.33 eV too low (21%), and its energies to free an H atom 0.48 eV too high (18%). Some of the measured barriers count from H₂ dissolved in the oxide, which could move that first error by 0.1 eV (6%) either way. Those are all in Si, SiGe, SiC or SiO₂, and no other material's, passivant's or step's energy was checked. On Al₂O₃ on GaN(0001): The disorder of so small a cell leaves a built-in field of about 0.9 V/nm in the film, in HSE06, which shifts its levels with depth. The Al₂O₃ has partly ordered, following the crystal, with its O in five planes, so it is no true glass, though its band edges are taken as the glass's."}, {"for": ["25%: a vacancy of O, with Al₀.₂₅Ga₀.₇₅N"], "about": "Plane-wave PAW DFT, with waves that fade out about a cutoff of 510 eV and end at 561, the one k-point (¼, ¼, ¼) and 0.01 eV of Gaussian smearing. A learned potential proposed each route, and r²SCAN and HSE06 each relaxed its ends and its elastic band, unless a member's note says otherwise. The other hybrids are single points on HSE06's path, and the other functionals on r²SCAN's. Each member has its own lowest route, so the partner atoms can differ, as well as what the series changes. A route has a start and an end. Each is this route's own local minimum, with the reactants or the products side by side, and their lowest form can lie well under it. Against 10 measured activation energies of H₂'s reaction with dangling bonds and of the H's loss, with zero-point terms, HSE06 was 0.35 eV off on average (16% of their size). That missed our marks, but beat predicting no change between like cases. The others' mean misses were: HISS 0.36 eV (17%), r²SCAN 0.39 eV (18%). At the Si and Ge of a channel, its barriers counted from H₂ in the gas were on average 0.33 eV too low (21%), and its energies to free an H atom 0.48 eV too high (18%). Some of the measured barriers count from H₂ dissolved in the oxide, which could move that first error by 0.1 eV (6%) either way. Those are all in Si, SiGe, SiC or SiO₂, and no other material's, passivant's or step's energy was checked. On Al₂O₃ on Al₀.₂₅Ga₀.₇₅N(0001): The disorder of so small a cell leaves a built-in field of about 0.6 V/nm in the film, in HSE06, which shifts its levels with depth. The Al₂O₃ has partly ordered, following the crystal, with its O in five planes, so it is no true glass, though its band edges are taken as the glass's."}], "members": [{"member": "0%: a vacancy of O, with GaN", "HSE06": 0.75, "HISS": 0.91, "r²SCAN": 0.94}, {"member": "25%: a vacancy of O, with Al₀.₂₅Ga₀.₇₅N", "HSE06": 1.64, "HISS": 1.91, "r²SCAN": 1.83}], "agreement": {"margin": 0.05, "all methods": {"on_each_member's_sign": {"agree": 2, "disagree": 0}, "on_each_pair's_order": {"agree": 1, "disagree": 0}}, "HISS against HSE06": {"on_each_member's_sign": {"agree": 2, "disagree": 0}, "on_each_pair's_order": {"agree": 1, "disagree": 0}, "mean_difference": 0.215, "mean_absolute_difference_as_percent_of_the_mean_size": 18.0, "mean_absolute_difference_in_changes_between_members_as_percent_of_their_mean_size": 12.4}, "r²SCAN against HSE06": {"on_each_member's_sign": {"agree": 2, "disagree": 0}, "on_each_pair's_order": {"agree": 1, "disagree": 0}, "mean_difference": 0.19, "mean_absolute_difference_as_percent_of_the_mean_size": 15.9, "mean_absolute_difference_in_changes_between_members_as_percent_of_their_mean_size": 0.0}}}]}